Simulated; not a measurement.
{"formula": "Sc2Pt4GaSi3", "space_group": "P-4m2", "property": "orbital make-up of the electronic states", "method": {"name": "r²SCAN, with Löwdin's projections of the states", "program": "our DFT code", "known_error": "In our tests on 61 crystals, our DFT code and VASP agreed within 0.05 eV on a centre and 1 point on a share nine times in ten, but another choice of orbitals often changes a share by 10 to 60% of itself, and typically moves a centre by 0.1 eV, or by 0.3 for an early metal's d and 0.7 for a metal's p."}, "notes": ["Our DFT code projects the states on free atoms' orbitals, made orthogonal by Löwdin's method, and our own script averages over energy, so counts and shares are approximate.", "A shell's centre is the mean energy of the middle 80% of its filled states, over all its element's atoms, and its marks are the means around their 10% and 90% points. Its count includes its share of the bonds, so a formally empty shell has one too.", "Energies are from the Fermi level, and states are counted down to −12 eV, or −17 for Sc 3d, Ga 4s, Ga 4p and Si 3p. A shell may have gaps between its marks, so its centre is a mean and needn't be a level. Weight in a distant band can pull a mark far out, and the centre too.", "Densities of states are of both spins, and are converged to about 5%, except beside narrow peaks and in dips. Those at the Fermi level are averaged over about 0.1 eV, so beside a steep edge they take in its tail.", "The rest of the states lies in shells that aren't named, such as most elements' outer s, or in no orbital, as between the atoms. Most metals' empty p shells aren't projected on, so their neighbours' counts and shares take in part of that weight.", "The d shell of Sc is wide enough to take in part of the neighbours' states, so its weight in the filled states and at the Fermi level can be too high.", "These states are calculated without spin–orbit coupling, which would split Pt 5d."], "structure": {"cell": {"a": 3.933, "c": 10.605}, "sites": [["Sc", "2g", 0, 0.5, 0.2421], ["Pt", "1a", 0, 0, 0], ["Pt", "1b", 0.5, 0.5, 0], ["Pt", "2g", 0, 0.5, 0.6443], ["Ga", "1c", 0.5, 0.5, 0.5], ["Si", "1d", 0, 0, 0.5], ["Si", "2g", 0, 0.5, 0.8606]], "relaxed_in": "r²SCAN", "starting_structure": "a calculated one from the Alexandria database"}, "values": {"filled_shells": {"Sc 3d": {"electrons_per_atom": 1.8, "centre_eV": -2.26, "lower_mark_eV": -6.7, "upper_mark_eV": -0.2}, "Pt 5d": {"electrons_per_atom": 9.0, "centre_eV": -4.64, "lower_mark_eV": -6.9, "upper_mark_eV": -2.5}, "Ga 4s": {"electrons_per_atom": 1.1, "centre_eV": -7.55, "lower_mark_eV": -11.1, "upper_mark_eV": -2.1}, "Ga 4p": {"electrons_per_atom": 2.4, "centre_eV": -4.34, "lower_mark_eV": -9.7, "upper_mark_eV": -0.7}, "Si 3p": {"electrons_per_atom": 3.0, "centre_eV": -4.47, "lower_mark_eV": -7.6, "upper_mark_eV": -0.8}}, "states_at_the_fermi_level_per_eV_per_atom": 0.5, "mean_states_per_eV_per_atom_in_ranges_from_the_fermi_level": {"−1.5 to 0 eV": 0.44, "−0.3 to 0 eV": 0.44, "0 to 0.3 eV": 0.64, "0 to 1.5 eV": 0.44}, "shares_at_the_fermi_level_percent": {"Sc 3d": 35, "Pt 5d": 26, "Si 3p": 22, "Ga 4p": 6, "Ga 4s": 1, "the rest": 10}, "states_at_the_fermi_level_per_eV_per_atom_of_its_element": {"Sc 3d": 0.88, "Pt 5d": 0.32, "Ga 4s": 0.039, "Ga 4p": 0.3, "Si 3p": 0.36}}, "ground_state": {"method": "r²SCAN", "program": "our DFT code", "energy_above_hull_meV_per_atom": 70, "magnetic_order": "none"}, "notes_on_the_results": {"notes": ["Within 1.5 eV of the Fermi level the density of states, per eV and atom and averaged over about 0.1 eV, is highest (0.69) at +0.20 eV. It stays above half of that from −1.78 to +0.47 eV, which reaches beyond those 1.5 eV. Within 1.5 eV of the Fermi level it is lowest (0.29) at +0.85 eV."]}, "run_times": {"this_property": ["Our DFT code, r²SCAN single point with density of states (10 atoms, 324 k-points, 2,023-point k-mesh for the density of states): 21 s on 16 vCPUs (AMD EPYC)."]}}